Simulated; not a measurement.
{"formula": "ScRhAs", "space_group": "P-62m", "property": "relaxed structure and formation energy", "method": {"name": "r²SCAN", "program": "dft", "known_error": "On compounds other than oxides and halides in our tests, it missed measured formation enthalpies by 0.06 eV per atom and volumes by 1.6% on average. Its competing phases and elements may have used any of our builds. Put on one zero, their energies agreed within 0.13 meV per atom in nine of ten, but about one magnetic run in fifty ended in another state."}, "notes": ["A learned potential took the relaxation's first steps, and DFT finished it. No distortion of lower symmetry was looked for, except any that an order of spins or orbitals brings, so the crystal may be unstable against one.", "The hull is built from a list of measured and predicted phases of these elements, in the same method. Most of those were relaxed by a learned potential and then loosely by DFT, which in a few left the potential's cell as it was.", "In our tests the cohesive energies of 22 transition metals missed by 0.4 eV per atom on average, and a compound carries its elements' errors in proportion.", "The states at the Fermi level are averaged over about 0.1 eV.", "A label such as As1 counts that element's sites, in the structure's order.", "The formation energy is relative to hcp Sc (ferromagnetic in r²SCAN, unlike the real metal; the moments lower that metal by about 40 meV per Sc atom), fcc Rh and black As (not its usual form).", "Our list of phases has no other structure of this formula, so none was compared."], "structure": {"cell": {"a": 6.595, "c": 3.902}, "sites": [["Sc", "3f", 0.4194, 0, 0], ["Rh", "3g", 0.7524, 0, 0.5], ["As", "1a", 0, 0, 0], ["As", "2d", "1/3", "2/3", 0.5]], "relaxed_in": "r²SCAN", "before_relaxation": {"source": "a calculated one from the Open Quantum Materials Database", "space_group": "P-62m", "cell": {"a": 6.647, "c": 3.889}, "sites": [["Sc", "3f", 0.4175, 0, 0], ["Rh", "3g", 0.7516, 0, 0.5], ["As", "1a", 0, 0, 0], ["As", "2d", "1/3", "2/3", 0.5]]}}, "values": {"formation_energy_eV_per_atom": -1.21, "energy_above_hull_meV_per_atom": 0, "cohesive_energy_eV_per_atom": 5.32, "band_gap_eV": 0.0, "states_at_fermi_level_per_eV_per_atom": 0.66, "unenhanced_sommerfeld_coefficient_mJ_per_K2_per_mol_of_atoms": 1.56, "density_g_per_cm3": 7.55, "volume_Å3_per_atom": 16.33, "magnetic_order": "none", "dimensions_of_bonding": 3, "is_polar": false, "nearest_neighbours_Å": {"Rh–As": 2.53, "Sc–As": 2.77}, "neighbours": {"Sc": "5 As (1 at 2.77 and 4 at 2.78 Å), 6 Rh (2 at 2.94 and 4 at 3.10 Å) and 4 Sc at 3.42 Å", "Rh": "4 As (2 at 2.53 and 2 at 2.54 Å), 2 Rh at 2.83 Å and 6 Sc (2 at 2.94 and 4 at 3.10 Å) [RhAs₄ tetrahedron, angles 98 to 115°]", "As1": "6 Rh at 2.54 Å and 3 Sc at 2.77 Å [AsRh₆Sc₃ tricapped trigonal prism]", "As2": "3 Rh at 2.53 Å and 6 Sc at 2.78 Å [AsRh₃Sc₆ tricapped trigonal prism]"}, "lowest_mixture_of_other_formulas": [{"formula": "ScAs", "space_group": "Fm-3m", "share_of_atoms": 0.353, "formation_energy_eV_per_atom": -1.593, "structure_is_from": "the Materials Project"}, {"formula": "Sc4Rh7As6", "space_group": "Im-3m", "share_of_atoms": 0.333, "formation_energy_eV_per_atom": -1.035, "structure_is_from": "Alexandria"}, {"formula": "Sc2Rh5As", "space_group": "Pbam", "share_of_atoms": 0.314, "formation_energy_eV_per_atom": -0.863, "structure_is_from": "Alexandria"}], "energy_above_that_mixture_meV_per_atom": -32}, "notes_on_the_results": {"notes": ["Through its 5 As, Sc shares edges with 6 Sc and 6 Rh, and corners with 10 Sc (Sc–As–Sc 120 to 138°) and 6 Rh. Through its 4 As, Rh shares edges with 6 Sc and 2 Rh, and corners with 6 Sc and 10 Rh (Rh–As–Rh 100 to 143°).", "The relaxed crystal is itself among the listed phases, one from OQMD.", "No lower state came from starting with parallel or opposed spins."]}, "run_times": {"relaxation_and_ground_state": ["The learned potential PET-MAD, first guess at the structure, which DFT may not use (9 atoms): 17 s on 4 vCPUs (AMD EPYC).", "r²SCAN single point, 11 runs: from 10 s (9 atoms, 243 k-points, light settings) to 34 s (18 atoms, 135 k-points, spin-polarised, light settings) on 4 vCPUs (AMD EPYC), summing to 3.2 min.", "r²SCAN single point, 3 runs (18 atoms, spin-polarised, light settings): from 26 s (162 k-points) to 29 s (180 k-points) on 16 vCPUs (AMD EPYC), summing to 82 s.", "r²SCAN relaxation (9 atoms, 360 k-points, 5 steps): 25 s on 4 vCPUs (AMD EPYC).", "r²SCAN relaxation (9 atoms, 832 k-points, 4 steps): 12 s on 16 vCPUs (AMD EPYC).", "r²SCAN single point with band energies (9 atoms, 360 k-points, bands at 144 k-points): 28 s on 4 vCPUs (AMD EPYC).", "Together these used 43 vCPU-minutes."]}}